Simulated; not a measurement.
{"formula": "Cd8Te7Se", "space_group": "F-43m", "property": "Seebeck coefficient against doping and temperature", "of": {"carriers": "holes"}, "method": {"name": "Boltzmann equation at a constant relaxation time, on HSE06's bands with spin–orbit coupling, as our own script fitted them to its levels and r²SCAN's", "program": "The DFT code and BoltzTraP2 26.3.1", "known_error": "In our tests on 16 doped crystals with gaps under 1 eV in r²SCAN, it missed 66 measured coefficients by 20 μV/K in the median, and nine in ten by under 70."}, "notes": ["BoltzTraP2 interpolated the bands from 49 k-points that symmetry leaves distinct, and misses further points near the edges by about 1 meV.", "Each mass is that of one parabolic band with as many holes and the same conductivity or Seebeck coefficient.", "While one sign of carrier conducts, the coefficient depends on how the relaxation time changes with energy, and not on its length. The second set of values has scattering in proportion to the density of states, which in doped crystals missed measurements by more, nearly always falling short, and sometimes had the wrong sign.", "The highest power factor is sought among the dopings of 10¹⁷ to 10²¹ per cm³ that give the coefficient the carriers' own sign, and leave the Fermi level within 0.5 eV of the gap.", "Doping only moves the Fermi level in the static crystal's bands, which is crude at 10²¹ per cm³. Phonon drag and polarons are left out, and whether the crystal can be so doped or so heated isn't calculated.", "The remaining notes are on the crystal's structure and ground state.", "Without spin–orbit coupling, a narrow gap in r²SCAN+rVV10 of a compound of Sb, Te, Hg or Tl can be too wide as well as too narrow.", "With spin–orbit coupling a gap in r²SCAN+rVV10 is usually too narrow, so it needn't be nearer the real one than the gap without."], "caution": "Some of these results are doubtful; see the notes after them.", "values": {"net_doping_per_cm3": [1e+18, 1e+19, 1e+20, 1e+21], "seebeck_coefficient_microvolt_per_K": {"300 K": [467, 273, 108, 29], "600 K": [562, 365, 181, 54], "900 K": [616, 421, 230, 77]}, "seebeck_coefficient_with_scattering_by_density_of_states_microvolt_per_K": {"300 K": [412, 221, 69, 6], "600 K": [504, 308, 128, 20], "900 K": [512, 359, 171, 34]}, "conductivity_over_relaxation_time_1e18_per_ohm_m_s": {"300 K": [0.052, 0.52, 4.9, 37], "600 K": [0.048, 0.48, 4.6, 36], "900 K": [0.045, 0.44, 4.3, 34]}, "undoped_seebeck_coefficient_microvolt_per_K": {"600 K": -616, "900 K": -403}, "undoped_seebeck_coefficient_with_scattering_by_density_of_states_microvolt_per_K": {"600 K": -933, "900 K": -622}, "undoped_conductivity_over_relaxation_time_1e18_per_ohm_m_s": {"600 K": 6.5e-05, "900 K": 0.0044}, "undoped_carriers_of_each_sign_per_cm3": {"600 K": 240000000000000.0, "900 K": 1.8e+16}, "fermi_level_below_the_valence_band_top_eV": {"300 K": [-0.08, -0.01, 0.09, 0.36], "600 K": [-0.21, -0.09, 0.06, 0.35], "900 K": [-0.37, -0.18, 0.01, 0.33]}, "conductivity_mass_in_electron_masses": {"300 K": [0.54, 0.54, 0.57, 0.76], "600 K": [0.58, 0.58, 0.61, 0.79], "900 K": [0.63, 0.63, 0.65, 0.84]}, "seebeck_mass_in_electron_masses": {"300 K": [0.81, 0.82, 0.85, 0.95], "600 K": [0.85, 0.85, 0.87, 0.9], "900 K": [0.88, 0.88, 0.89, 0.89]}, "highest_power_factor_over_relaxation_time_1e10_W_per_m_K2_s": {"300 K": 5.8, "600 K": 16, "900 K": 27}, "doping_at_that_power_factor_per_cm3": {"300 K": 7e+19, "600 K": 2e+20, "900 K": 3e+20}, "seebeck_coefficient_at_that_power_factor_microvolt_per_K": {"300 K": 130, "600 K": 132, "900 K": 146}, "gap_of_these_bands_eV": 1.12}, "structure": {"cell": {"a": 12.931}, "sites": [["Cd", "16e", 0.1254, 0.1254, 0.1254], ["Cd", "16e", 0.6201, 0.6201, 0.6201], ["Te", "4a", 0, 0, 0], ["Te", "24g", 0.5011, 0.25, 0.25], ["Se", "4b", 0.5, 0.5, 0.5]], "relaxed_in": "r²SCAN+rVV10", "starting_structure": "an ordered model of a disordered alloy, made by putting other elements into a structure from the Materials Project or the Crystallography Open Database and relaxing it with the learned potential PET-OMat"}, "ground_state": {"method": "r²SCAN+rVV10", "program": "dft", "energy_above_hull_meV_per_atom": 7, "magnetic_order": "none"}, "notes_on_the_results": {"notes": ["The bands are r²SCAN's, corrected by a fit to HSE06's own levels at 33 k-points. Near the edges the fit misses a point that is left out of it by about 1 meV, on average.", "The bands have a gap of 1.12 eV, against a gap of 0.77 eV in r²SCAN with spin–orbit coupling.", "Within 0.3 eV of their top, the valence bands have maxima at Γ (one valley, shared by 2 bands).", "The undoped values hang on the gap, and the coefficient above all on the assumption that electrons and holes have the same relaxation time. At 600 and 900 K they hold only for a perfect crystal, since a real one's defects can outnumber so few carriers. At 600 K the coefficient can be tens of μV/K off, since the sums count no state over 18 kT from the Fermi level. At 300 K the gap is too wide for the sums to give them.", "The remaining notes are on the crystal's structure and ground state.", "The ground state's band edges weren't searched for again with spin–orbit coupling, so its gap with that may be too wide."]}, "run_times": {"this_property": ["r²SCAN single point, 2 runs (16 atoms): 13 s (16 k-points) and 24 s (4×4×4 k-mesh) on 4 vCPUs (AMD EPYC).", "r²SCAN single point with band energies, 2 runs (16 atoms, 16 k-points): 15 s (bands at 2 k-points) and 37 s (bands at 22 k-points) on 4 vCPUs (AMD EPYC).", "r²SCAN+SOC single point with band energies, 6 runs (16 atoms, 16 k-points): from 16 s (bands at 3 k-points) to 50 s (bands at 33 k-points) on 16 vCPUs (AMD EPYC), summing to 2.9 min.", "Gaussian-process model of a hybrid's correction to the bands, 3 runs: 1 to 2 s each on 4 vCPUs (AMD EPYC), summing to 4 s.", "HSE06+SOC single point with band energies, 5 runs (16 atoms, 2×2×2 k-mesh, bands at 6 k-points, light settings): 3.7 to 4.6 min each on 32 vCPUs (AMD EPYC), summing to 22 min.", "BoltzTraP2, band interpolation and Boltzmann transport (16 atoms, 18 bands, 49 irreducible k-points): 4 s on 4 vCPUs (AMD EPYC).", "BoltzTraP2, band interpolation and search for valleys (16 atoms, 18 bands, 49 irreducible k-points): 2 s on 4 vCPUs (AMD EPYC).", "Together these used 12 vCPU-hours."]}}